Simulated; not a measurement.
{"formula": "Ra2LuReO6", "space_group": "Fm-3m", "property": "band gap", "method": {"name": "HSE06, without phonons or spin–orbit coupling", "program": "dft", "known_error": "In our one test on a magnet of a 4d or 5d metal HSE06's gap was about 2 eV wider than the measured one, and in 44 magnetic insulators of 3d metals it missed by 0.7 eV on average."}, "notes": ["Whether the gap is direct is judged in the zone of the magnetic cell, which is twice as large as the crystal's primitive cell and folds its bands.", "HSE06 with spin–orbit coupling isn't set up here for magnets.", "Spin–orbit coupling, which is left out, may change this gap.", "The remaining notes are on the crystal's structure and ground state.", "Nearly all the compounds of Ra from which the hull is built are copies of like elements' compounds, so a missing competing phase is likelier than usual.", "Without a U, r²SCAN can turn an insulating oxide or halide with moments into a metal.", "The magnetic orders were compared without spin–orbit coupling, which is strong on Re, and can change which is lowest.", "r²SCAN can give a metal moments that are too large, or that the real one lacks, and can choose the wrong order."], "caution": "Some of these results are doubtful; see the notes after them.", "values": {"band_gap_eV": 0.76, "gap_type": "indirect, but nearly direct", "least_direct_gap_eV": 0.79, "band_gap_with_spin_orbit_eV": null}, "structure": {"cell": {"a": 8.401}, "sites": [["Ra", "8c", 0.25, 0.25, 0.25], ["Lu", "4a", 0, 0, 0], ["Re", "4b", 0.5, 0.5, 0.5], ["O", "24e", 0.2639, 0, 0]], "relaxed_in": "r²SCAN", "starting_structure": "a guess, made by putting other elements into another crystal's structure, with its cell estimated from like compounds, by learned potentials and a fit to DFT's volumes"}, "ground_state": {"method": "r²SCAN", "program": "dft", "energy_above_hull_meV_per_atom": 0, "band_gap_eV": 0.0, "band_gap_with_spin_orbit_eV": 0.0, "magnetic_order": "antiferromagnetic", "kind_of_order_is_decided_in_this_method": false}, "notes_on_the_results": {"notes": ["HSE06 can hold up moments and open a false gap in a compound of a 4d or 5d metal that is really a metal, as many ruthenates and molybdates are.", "The structure was relaxed as a metal's, since r²SCAN leaves it no gap.", "The remaining notes are on the crystal's structure and ground state.", "The magnetic order is undecided, since the lowest states are too close to rank with confidence.", "The Re ions lie on a symmetry axis and, by a rough count from the net moment, may have their d level partly filled. Uniform strains that split it led to no clearly lower state, but no run started from a Jahn–Teller distortion that alternates from ion to ion. So r²SCAN could have missed a gap that needs such a distortion, or an order of the orbitals or charges.", "In its magnetic order, a distortion strains the crystal by up to 0.8% and shifts atoms by up to 0.02 Å, which is averaged out in the structure that is given.", "Spin–orbit coupling takes the ground state's density of states at the Fermi level from 0.43 to 0.34 per eV per atom."]}, "run_times": {"this_property": ["HSE06 single point with band energies, 3 runs (20 atoms, 18 k-points, bands at 5 k-points, spin-polarised): 28 to 58 s each on 32 vCPUs (AMD EPYC), summing to 2.1 min.", "PBEsol+U single point, 5 runs (20 atoms, 8 k-points, spin-polarised): 14 to 52 s each on 4 vCPUs, summing to 3.1 min.", "PBEsol+U search for the lowest filling of the orbitals (20 atoms, 8 k-points, spin-polarised, light settings): 6.2 min on 4 vCPUs (Intel Xeon).", "Together these used 1.7 vCPU-hours."]}}